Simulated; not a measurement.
{"material": "amorphous Si₃₉Al₃₆B₂₅ oxide", "family": "silicate glasses and oxynitrides", "design": {"base": "Si", "second": "B", "second_percent": 25, "third": "Al", "third_percent": 36, "fourth": null, "fourth_percent": 0, "nitrogen": 0}, "nominal_atomic_percent": {"Al": 13.36, "B": 9.28, "O": 62.89, "Si": 14.47}, "method": "The learned potential PET-MAD-S 1.6 cooled 6 melts of about 98 atoms (starting temperature 4200 to 4500 K) at 110 to 120 K/ps, with its pressure corrected to DFT's, to 45% of their starting temperature, and then to 300 K in a few ps. r²SCAN+rVV10 then relaxed each glass's atoms and volume at 0 K. Springs kept the hot anions from pairing. So fast a quench leaves more disorder than a real glass has, and the composition may really crystallise or unmix. VASP then calculated the cells in r²SCAN+rVV10 at one k-point, without spin. A cell counts as relaxed if no force is over 0.15 eV/Å. A learned potential proposes how the ions follow a strain or a field, and directions in which it slides are pinned. That can leave one cell's modulus a fifth too high. The moduli are Voigt's averages, an upper bound. Neighbours are counted within 1.32 times the cation's usual distance to its three nearest anions, and their means are over the cations. The mean bond length averages each kind of bond's median. The formation energy is from the elements' crystals and molecules, whose runs had their own cutoff and k-meshes, with no correction. The electrons' responses are plain r²SCAN's. The spectrum is of independent electrons on a finer mesh, with the empty bands raised by HSE06's shift. Tauc's line is fitted where α is 30,000 to 200,000 per cm, and no gap is given where it ends well below the cells' lowest transitions. The index is at 633 nm, from ε∞ in a finite field, with that spectrum's dispersion.", "check_against_measurements": {"summary": "Against measurements on dense films and bulk glasses of oxides and oxynitrides, this method's mean error, and its root-mean-square error in a change, were: density 1% low and 5% (45 cases); Young's modulus 18% low and 21% (29 cases); index 1% high and 3% (34 cases); dielectric constant κ 3% low and 37% (76 cases); Tauc gap 13% low and 23% (31 cases, and 1 with no value). Over amorphous materials of all sorts, they were 1% high and 2% for 50 bond lengths, and 1% high and 13% for 53 coordination numbers. No formation energy or thermal conductivity was compared.", "properties": {"density": {"bar": "met", "least_change_taken_as_resolved": "12%"}, "Young's modulus": {"bar": "missed, with an error in a change of 21% (23% among films), against a bar of 11% and 64% for predicting no change", "least_change_taken_as_resolved": "26%"}, "refractive index": {"bar": "missed, with an error in a change of 4.1% among films, against a bar of 3.5% and 19% for predicting no change", "least_change_taken_as_resolved": "7%"}, "dielectric constant κ": {"bar": "missed, with an error in a change of 37% (45% among films), against a bar of 15% and 90% for predicting no change", "least_change_taken_as_resolved": "57%"}, "Tauc gap": {"bar": "missed, with an error in a change of 23%, against a bar of 9% and 39% for predicting no change", "least_change_taken_as_resolved": "26%"}, "mean bond length": {"bar": "missed, with an error in a change of 2.7% among films, against a bar of 2% and 22% for predicting no change", "least_change_taken_as_resolved": "4%"}, "mean coordination number": {"bar": "missed, with an error in a change of 13% (15% among films), against a bar of 10% and 69% for predicting no change", "least_change_taken_as_resolved": "17%"}}}, "density_g_per_cm3": {"mean": 2.336, "standard_error": 0.045, "cells": 6}, "youngs_modulus_gpa": {"mean": 65.376, "standard_error": 3.42, "cells": 6}, "refractive_index": {"mean": 1.513, "standard_error": 0.014, "cells": 4}, "static_dielectric_constant": {"mean": 4.866, "standard_error": 0.168, "cells": 4}, "tauc_gap_ev": {"mean": 6.878, "standard_error": 0.042, "cells": 4}, "mean_coordination": {"mean": 3.848, "standard_error": 0.021, "cells": 6}, "mean_bond_length_angstrom": {"mean": 1.636, "standard_error": 0.003, "cells": 6}, "formation_energy_ev_per_atom": {"mean": -2.909, "standard_error": 0.005, "cells": 6}, "reuss_lower_bound_on_youngs_modulus_gpa": 53.084, "neighbours": {"Al": {"O": {"number": 4.256, "median_distance_angstrom": 1.787}}, "B": {"O": {"number": 3.019, "median_distance_angstrom": 1.368}}, "O": {"Al": {"number": 0.902, "median_distance_angstrom": 1.787}, "B": {"number": 0.443, "median_distance_angstrom": 1.368}, "Si": {"number": 0.924, "median_distance_angstrom": 1.618}}, "Si": {"O": {"number": 4.0, "median_distance_angstrom": 1.618}}}, "spectrum": {"note": "Near and below the gap it includes the defect states that so fast a quench leaves.", "photon_energy_ev": [5.9, 6.4, 6.9, 7.4, 7.9, 8.4, 8.9, 9.4, 9.9], "epsilon_2": [0.003, 0.018, 0.044, 0.092, 0.181, 0.361, 0.594, 0.89, 1.221]}, "notes_on_the_results": {"remarks": ["HSE06's highest filled and lowest empty levels at Γ, which may be a defect's, lie 5.80, 5.69, 6.36, 5.66 eV apart in the cells. It puts the six levels on each side of the gap 1.15 eV further apart, on average, than r²SCAN does.", "Tauc's line is fitted to the cells' mean r²SCAN spectrum of independent electrons, raised by that much, where α is 30,000 to 200,000 cm⁻¹. α first reaches 10,000 cm⁻¹ at 7.05 eV and 100,000 cm⁻¹ at 8.55 eV.", "The cells' own indices are 1.543, 1.498, 1.531, 1.480, and those cells' mean density is 2.330 g/cm³."]}, "run_times": ["melt and quench on the learned potential PET-MAD-S 1.6 (with VASP's single points, to correct its pressure), 6 runs (97 to 100 atoms): 3,835 to 11,062 s each on 4 vCPUs (AMD EPYC, Intel Xeon).", "r²SCAN+rVV10 relaxation in VASP, 6 runs (97 to 100 atoms): 199 to 364 s each on 16 vCPUs (AMD EPYC, Intel Xeon).", "r²SCAN response to a field in VASP, 4 runs (97 atoms): 756 to 1,311 s each on 16 vCPUs (AMD EPYC, Intel Xeon).", "r²SCAN response to a field in VASP (again, by damped steps, as the Born charges had missed their sum rule), 3 runs (97 atoms): 699 to 2,319 s each on 16 vCPUs (AMD EPYC, Intel Xeon).", "r²SCAN+rVV10 force constants in VASP, 4 runs (97 atoms): 386 to 574 s each on 16 vCPUs (AMD EPYC, Intel Xeon).", "r²SCAN+rVV10 elastic constants in VASP, 6 runs (97 to 100 atoms): 607 to 1,090 s each on 16 vCPUs (AMD EPYC, Intel Xeon).", "HSE06 levels in VASP, 4 runs (97 atoms): 98 to 207 s each on 16 vCPUs (AMD EPYC).", "r²SCAN optical spectrum in VASP, 4 runs (97 atoms): 514 to 593 s each on 16 vCPUs (AMD EPYC, Intel Xeon)."]}